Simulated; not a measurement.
{"material": "amorphous SiO₂/largely crystalline HfO₂ with an oxide layer of 75% Be and 25% Y", "family": "dipole layers between amorphous silica and largely crystalline hafnia", "design": {"dopant": "Be", "codopant": "Y", "share": 25}, "added_cations_1e14_per_cm2": {"Be": 5.44, "Y": 1.81}, "method": "Learned potentials made this structure. NEP89 quenched the two films, and PET-MAD relaxed them, and then, with every mass set to 25 u, melted the middle of the stack at 5000 K, held it at 3200 K for 4.5 ps, cooled it to 1400 K in 9 ps and then to 100 K, and relaxed it. r²SCAN at 500 eV (PAW, Γ point, dipole correction) then relaxed it for up to 12 steps, towards 0.12 eV/Å. Atoms tagged 0 stayed where the potentials put them, and those tagged 2 moved as one body. The undoped stacks' and crystalline oxides' values were calculated beforehand in the DFT code, with the same PAW files. A threshold shift is the vacuum step of a blank, which is the same stack with a layer of HfO₂, less this stack's.", "check_against_measurements": "This method missed its check: for six elements, differences between mean shifts were 0.32 V off, where 0.25 was allowed and predicting no change gives 0.44. That supports a large change's direction, and not its size. The other quantities are unchecked. No measured shift was compared for Be. Measured with Y alone, in other stacks: −0.14 V for 0.1 nm of its oxide, and −0.22 V for 0.7 nm (Zheng et al., IEEE Transactions on Electron Devices, 2022).", "limits": "There is no silicon channel, gate metal or fixed charge, and the layer was put at the interface by hand. The potentials have no explicit long-range electrostatics. PET-MAD's energies favour large dipoles more than r²SCAN's do, so it probably exaggerates differences between layers. The slab's free faces can set its gap. The melt's height is fixed by an assumed volume for each oxide, which the added thickness mostly repeats.", "note": "This is one small glass. Its step scatters from glass to glass by 0.6 to 1.2 V, depending on the layer, so only the mean of many is a prediction. A state's shares are as the DFT code divides it among the atoms, and another division would give other shares.", "zero_of_the_shifts": "The blank only adds HfO₂ to HfO₂, which should shift nothing, yet its vacuum step lies 0.26 ± 0.05 V from that of the stack with no layer, for an unknown cause. So the zero of these shifts is unsure by about that much, and those from the blank were mostly more negative than the measured ones. This layer's mean shift is negative from the blank and positive from the stack with no layer, so the calculation doesn't show which way it moves a threshold.", "threshold_shift_of_all_cells_V": {"mean": -0.084, "standard_error": 0.073, "cells": 128, "mean_from_the_stack_with_no_layer": 0.18}, "r2SCAN": {"vacuum_step_hafnia_less_silica_eV": -0.549, "slab_gap_eV": 4.04, "highest_filled_state_shares": {"O": 0.96, "Si": 0.0, "Hf": 0.04, "Be": 0.0, "Y": 0.0}, "lowest_empty_state_shares": {"O": 0.38, "Si": 0.0, "Hf": 0.48, "Be": 0.02, "Y": 0.12}, "threshold_shift_V": -1.111, "largest_force_left_eV_per_angstrom": 0.12, "dopants": {"Be": {"effective_coordination_number": 3.19, "oxygen_bond_angstrom": 1.577, "share_of_its_oxygens_on_Si": 0.29, "share_of_its_oxygens_on_Hf": 0.64}, "Y": {"effective_coordination_number": 4.45, "oxygen_bond_angstrom": 2.243, "share_of_its_oxygens_on_Si": 0.2, "share_of_its_oxygens_on_Hf": 0.8}}, "Si_O_Si_bridges": 44, "oxygens_on_one_Si": 8, "O_O_bonds": 0}, "structure_from_the_learned_potentials": {"cell_angstrom": [10.5, 10.5, 28.0], "elements": "O O O O O O Si O O O O Si O Si O O O O O O Si Si O O O Si O O Si Si O O Si O O O Si Si O O O Si O Si O Si O O O O O Si Si Si O O Si Si O Si O Si O Si O O O Si O O O Si O Hf Hf O O Hf O Hf Hf O O Hf O O Hf O O O O O Hf Hf Hf O O O O O O Hf O Hf O O O Hf O Hf O Hf Hf Hf O O Hf O O O O O O Hf O O O O O O O O Hf O O O Hf Hf O O Hf Hf O O O O Be Be Be O Be O O Y O Y O Be O O Be", "tags": "01110010100100101010101110010100001011001011010001100111001001001101110112221122112222222111111122212222122211122111112121111222112112212122211111111111111111111", "positions_angstrom": [[5.513, 0.102, 5.58], [9.594, 0.833, 9.937], [10.316, 5.854, 12.24], [6.276, 7.242, 10.623], [1.048, 9.253, 6.344], [4.401, 6.578, 8.468], [4.313, 3.488, 9.698], [0.268, 1.223, 5.539], [6.107, 1.409, 12.536], [9.171, 1.807, 7.525], [7.974, 6.078, 5.411], [7.064, 2.749, 12.664], [6.774, 4.021, 6.389], [9.333, 6.546, 8.152], [8.158, 2.645, 11.446], [2.059, 8.61, 8.657], [8.262, 0.127, 12.004], [5.366, 3.629, 8.471], [9.508, 6.507, 9.753], [2.837, 3.448, 9.03], [5.132, 7.658, 9.482], [8.251, 4.642, 6.189], [4.468, 4.744, 10.748], [8.599, 7.913, 11.998], [6.188, 4.124, 12.624], [6.03, 10.327, 8.594], [4.247, 4.987, 6.426], [6.348, 0.187, 10.131], [10.263, 1.562, 8.677], [2.308, 8.566, 10.238], [8.074, 7.434, 7.598], [4.642, 2.486, 6.172], [9.298, 1.867, 5.905], [9.106, 3.44, 5.467], [2.794, 0.97, 12.882], [2.879, 0.58, 6.079], [6.661, 0.096, 11.731], [3.182, 2.281, 12.016], [4.71, 0.629, 8.053], [7.489, 8.835, 5.484], [0.75, 9.507, 13.408], [4.408, 0.924, 6.463], [1.173, 7.584, 10.978], [2.2, 9.94, 12.658], [7.22, 0.104, 7.54], [4.671, 4.68, 12.364], [5.75, 8.758, 8.357], [9.016, 5.047, 7.578], [2.831, 7.26, 6.523], [1.842, 2.927, 11.359], [1.997, 9.94, 11.022], [1.318, 0.357, 6.459], [1.547, 7.996, 7.25], [1.521, 3.605, 9.93], [4.086, 5.99, 13.111], [1.275, 5.178, 10.111], [7.268, 7.373, 6.164], [4.265, 6.544, 6.846], [6.197, 9.177, 12.321], [5.257, 3.793, 6.858], [1.049, 0.831, 7.996], [6.98, 7.742, 12.081], [5.643, 7.14, 6.204], [7.098, 10.354, 5.928], [4.262, 2.21, 10.764], [3.877, 8.188, 10.384], [0.276, 7.023, 7.532], [9.186, 1.335, 11.426], [6.766, 6.899, 13.47], [0.229, 3.008, 9.23], [8.124, 0.929, 5.267], [0.269, 6.24, 10.723], [0.415, 9.746, 17.038], [0.447, 1.96, 22.302], [0.447, 7.215, 22.301], [5.7, 3.113, 22.724], [0.822, 6.366, 14.461], [3.612, 1.223, 18.372], [9.201, 8.365, 22.725], [9.198, 9.8, 21.197], [0.181, 0.667, 18.652], [9.875, 3.033, 16.623], [2.192, 8.363, 22.727], [7.447, 7.216, 22.306], [7.447, 0.711, 20.716], [3.946, 0.711, 20.714], [2.197, 4.549, 21.204], [5.698, 8.364, 22.733], [9.198, 5.922, 22.674], [3.807, 2.608, 16.954], [5.249, 7.596, 18.322], [9.172, 1.843, 18.937], [8.212, 3.68, 15.726], [7.191, 8.666, 18.018], [0.8, 8.29, 18.373], [9.433, 4.784, 18.882], [7.451, 3.437, 20.909], [3.947, 5.962, 20.719], [0.45, 5.954, 20.721], [0.048, 6.67, 17.411], [0.449, 3.428, 20.912], [3.947, 7.213, 22.305], [5.694, 0.673, 22.671], [2.196, 9.798, 21.196], [2.647, 7.589, 17.873], [0.447, 8.678, 20.902], [2.2, 5.92, 22.675], [5.699, 4.553, 21.2], [1.2, 4.572, 16.344], [3.89, 6.077, 18.686], [8.025, 6.909, 17.536], [5.697, 9.801, 21.202], [9.201, 4.551, 21.203], [7.284, 1.215, 18.585], [3.9, 10.29, 17.079], [6.104, 10.009, 19.039], [7.436, 6.79, 15.394], [5.445, 4.76, 19.037], [2.195, 3.11, 22.732], [7.137, 2.637, 17.043], [3.948, 3.436, 20.915], [0.567, 3.736, 13.98], [4.093, 5.268, 16.852], [5.397, 3.692, 17.374], [0.506, 1.551, 14.986], [9.196, 0.67, 22.669], [3.948, 8.684, 20.916], [0.447, 0.704, 20.718], [3.646, 7.397, 15.148], [6.303, 8.353, 16.158], [7.446, 5.963, 20.721], [1.591, 2.082, 18.413], [10.156, 7.813, 13.25], [9.198, 3.112, 22.729], [5.695, 5.922, 22.674], [9.434, 9.374, 19.094], [7.448, 1.967, 22.298], [0.617, 3.923, 18.202], [7.446, 8.685, 20.915], [2.196, 0.668, 22.668], [3.946, 1.963, 22.3], [4.264, 8.421, 16.75], [6.601, 4.953, 15.908], [9.118, 5.505, 15.416], [3.714, 3.481, 13.041], [9.045, 8.251, 14.796], [0.521, 3.092, 15.508], [9.199, 6.08, 18.074], [3.807, 7.544, 13.615], [5.429, 2.065, 18.794], [0.32, 5.147, 13.542], [2.229, 4.808, 19.059], [1.945, 9.948, 19.109], [9.699, 10.379, 15.395], [7.955, 10.383, 17.111], [2.916, 5.29, 15.094], [3.244, 8.805, 13.032], [0.14, 5.889, 15.933], [10.396, 1.528, 12.397], [7.886, 2.688, 14.065], [0.407, 2.217, 13.597]]}, "structure_after_r2SCAN": {"cell_angstrom": [10.5, 10.5, 28.0], "elements": "O O O O O O Si O O O O Si O Si O O O O O O Si Si O O O Si O O Si Si O O Si O O O Si Si O O O Si O Si O Si O O O O O Si Si Si O O Si Si O Si O Si O Si O O O Si O O O Si O Hf Hf O O Hf O Hf Hf O O Hf O O Hf O O O O O Hf Hf Hf O O O O O O Hf O Hf O O O Hf O Hf O Hf Hf Hf O O Hf O O O O O O Hf O O O O O O O O Hf O O O Hf Hf O O Hf Hf O O O O Be Be Be O Be O O Y O Y O Be O O Be", "tags": "01110010100100101010101110010100001011001011010001100111001001001101110112221122112222222111111122212222122211122111112121111222112112212122211111111111111111111", "positions_angstrom": [[5.513, 0.102, 5.58], [9.568, 0.803, 9.903], [10.244, 5.951, 12.173], [6.289, 7.262, 10.557], [1.048, 9.253, 6.344], [4.401, 6.578, 8.468], [4.311, 3.53, 9.685], [0.268, 1.223, 5.539], [6.101, 1.483, 12.504], [9.171, 1.807, 7.525], [7.974, 6.078, 5.411], [7.063, 2.829, 12.54], [6.774, 4.021, 6.389], [9.333, 6.546, 8.152], [8.1, 2.682, 11.278], [2.059, 8.61, 8.657], [8.266, 0.234, 12.044], [5.366, 3.629, 8.471], [9.49, 6.554, 9.74], [2.837, 3.448, 9.03], [5.122, 7.671, 9.463], [8.251, 4.642, 6.189], [4.449, 4.829, 10.669], [8.631, 8.066, 11.827], [6.213, 4.214, 12.488], [6.03, 10.327, 8.594], [4.247, 4.987, 6.426], [6.377, 0.237, 10.111], [10.263, 1.562, 8.677], [2.322, 8.633, 10.229], [8.074, 7.434, 7.598], [4.642, 2.486, 6.172], [9.298, 1.867, 5.905], [9.106, 3.44, 5.467], [2.794, 1.107, 12.842], [2.879, 0.58, 6.079], [6.668, 0.165, 11.717], [3.211, 2.429, 12.024], [4.71, 0.629, 8.053], [7.489, 8.835, 5.484], [0.749, 9.683, 13.257], [4.408, 0.924, 6.463], [1.174, 7.657, 10.969], [2.198, 10.098, 12.545], [7.22, 0.104, 7.54], [4.712, 4.816, 12.272], [5.75, 8.758, 8.357], [9.016, 5.047, 7.578], [2.831, 7.26, 6.523], [1.879, 3.09, 11.379], [2.007, 10.065, 10.904], [1.318, 0.357, 6.459], [1.547, 7.996, 7.25], [1.519, 3.665, 9.919], [4.144, 6.16, 12.946], [1.252, 5.245, 10.037], [7.268, 7.373, 6.164], [4.265, 6.544, 6.846], [6.212, 9.227, 12.257], [5.257, 3.793, 6.858], [1.049, 0.831, 7.996], [7.032, 7.818, 11.955], [5.643, 7.14, 6.204], [7.098, 10.354, 5.928], [4.283, 2.292, 10.779], [3.884, 8.227, 10.364], [0.276, 7.023, 7.532], [9.162, 1.408, 11.355], [6.84, 6.948, 13.308], [0.236, 2.995, 9.262], [8.124, 0.929, 5.267], [0.266, 6.308, 10.689], [0.407, 9.989, 16.76], [0.469, 2.303, 22.02], [0.47, 7.558, 22.018], [5.722, 3.456, 22.441], [0.863, 6.59, 14.3], [3.632, 1.522, 18.041], [9.224, 8.707, 22.442], [9.221, 10.142, 20.914], [0.215, 0.962, 18.348], [9.895, 3.322, 16.461], [2.215, 8.705, 22.444], [7.469, 7.559, 22.023], [7.469, 1.053, 20.433], [3.969, 1.053, 20.431], [2.22, 4.892, 20.921], [5.72, 8.707, 22.45], [9.22, 6.265, 22.391], [3.849, 2.903, 16.626], [5.249, 7.918, 18.059], [9.21, 2.128, 18.673], [8.267, 3.912, 15.499], [7.154, 8.936, 17.771], [0.808, 8.588, 18.135], [9.414, 5.086, 18.662], [7.473, 3.78, 20.626], [3.97, 6.304, 20.436], [0.473, 6.296, 20.438], [0.058, 6.947, 17.194], [0.471, 3.77, 20.629], [3.969, 7.555, 22.022], [5.717, 1.015, 22.388], [2.219, 10.14, 20.913], [2.663, 7.89, 17.608], [0.47, 9.02, 20.62], [2.222, 6.263, 22.392], [5.721, 4.896, 20.917], [1.229, 4.825, 16.183], [3.909, 6.376, 18.414], [8.041, 7.195, 17.323], [5.719, 10.144, 20.918], [9.224, 4.894, 20.92], [7.313, 1.505, 18.323], [3.908, 10.579, 16.758], [6.112, 10.324, 18.768], [7.471, 7.018, 15.222], [5.474, 5.07, 18.772], [2.218, 3.452, 22.449], [7.185, 2.906, 16.808], [3.97, 3.778, 20.632], [0.57, 3.923, 13.86], [4.15, 5.543, 16.607], [5.443, 3.978, 17.124], [0.475, 1.755, 14.862], [9.219, 1.013, 22.386], [3.971, 9.027, 20.633], [0.469, 1.046, 20.434], [3.644, 7.582, 14.942], [6.309, 8.602, 15.893], [7.469, 6.306, 20.438], [1.634, 2.383, 18.146], [10.186, 7.976, 13.102], [9.22, 3.455, 22.446], [5.718, 6.265, 22.391], [9.465, 9.701, 18.83], [7.47, 2.309, 22.016], [0.614, 4.201, 18.037], [7.469, 9.027, 20.632], [2.218, 1.01, 22.385], [3.969, 2.305, 22.017], [4.256, 8.704, 16.464], [6.66, 5.178, 15.685], [9.184, 5.74, 15.183], [3.763, 3.641, 13.02], [9.033, 8.456, 14.598], [0.53, 3.298, 15.368], [9.216, 6.377, 17.858], [3.826, 7.697, 13.431], [5.44, 2.359, 18.513], [0.235, 5.338, 13.506], [2.245, 5.128, 18.797], [1.964, 10.258, 18.817], [9.605, 10.592, 15.166], [7.957, 10.646, 16.842], [2.925, 5.451, 14.907], [3.249, 8.958, 12.86], [0.191, 6.138, 15.771], [10.389, 1.702, 12.271], [7.946, 2.808, 13.899], [0.382, 2.416, 13.473]]}, "run_times": ["melt and quench of 2 cells with the learned potential PET-MAD, 64 runs (161 atoms): 2,073 to 7,025 s each on 4 vCPUs (AMD EPYC, Intel Xeon).", "r²SCAN relaxation, 128 runs (161 atoms): 112 to 794 s each on 16 vCPUs (AMD EPYC, Intel Xeon).", "HSE06 single point, 4 runs (161 atoms): 350 to 705 s each on 16 vCPUs (AMD EPYC, Intel Xeon)."]}